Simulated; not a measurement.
{"formula": "Cu3Se4", "space_group": "C2/m", "property": "optical response and colour of a metal", "method": {"name": "r²SCAN", "program": "dft", "known_error": "In our tests on 21 metals, its reflectance near 633 nm missed the measured one by 4 percentage points in the median, but by 19 to 28 in copper, TiN and AuAl₂, and in an earlier test by 38 in VN."}, "notes": ["The spectrum is that of independent particles, without local fields or spin–orbit coupling. The free electrons' damping isn't calculated, but taken as 0.1 eV. The transitions between bands are smeared by 0.1 eV, and their lifetimes, which would smooth peaks and dips, are left out.", "A reflectance is a flat surface's at normal incidence, and the colour is that of its mirror reflection in daylight. They and ε are means over polarisations. The film is free-standing and has that mean ε, and the sunlight is AM1.5G. The sphere is far smaller than the wavelength, and a value for a range is a mean over photon energy.", "r²SCAN puts the filled d bands of Cu too high, so any transitions from them begin too low, in a true metal by some tenths of an eV.", "The lowest plasmon is taken as the first energy at which ε₁ rises through zero with an ε₂ under 2, or under 5 if that zero is sharp. The strongest peak of energy loss can lie far higher. Over 8 eV ε₁ often grazes zero, so the plasmon can be many eV wide, and another zero could have counted. Its energy hasn't been tested against measurement."], "values": {"unscreened_plasma_energy_of_free_electrons_eV": 3.9, "least_unscreened_plasma_energy_over_polarisations_eV": 2.53, "polarisation_of_plasmon_and_onset": "in the direction in which the crystal conducts best", "lowest_plasmon_eV": 19.05, "interband_onset_eV": null, "reflectance_percent": {"450 nm": 34, "550 nm": 51, "633 nm": 59, "650 nm": 60}, "permittivity_at_633_nm": {"ε1": -4.2, "ε2": 9.7}, "interband_ε2": {"0.5 eV": 71, "0.75 eV": 37, "1 eV": 24, "1.25 eV": 14, "1.5 eV": 10, "2 eV": 8.8, "3 eV": 6.4, "5 eV": 5.9}, "plasmonic_quality_−ε1/ε2_at_633_nm": 0.43, "colour_CIELAB": {"L*": 76, "a*": 3, "b*": 19, "C*": 19}, "sunlight_absorbed_by_an_opaque_piece_percent": 42, "daylight_through_a_10_nm_film_percent": 51, "width_of_hyperbolic_range_eV": 0.0, "absorption_of_a_small_sphere_in_water_um2_per_um3": {"400 to 700 nm": 32, "700 to 1350 nm": 6.0}, "mean_interband_ε2_from_800_to_2500_nm": 28}, "structure": {"cell": {"a": 12.784, "b": 3.614, "c": 6.138, "beta": 113.06}, "sites": [["Cu", "2a", 0, 0, 0], ["Cu", "4i", 0.3004, 0, 0.3361], ["Se", "4i", 0.077, 0, 0.6892], ["Se", "4i", 0.345, 0, 0.7734]], "relaxed_in": "r²SCAN", "starting_structure": "a calculated one from the Alexandria database"}, "ground_state": {"method": "r²SCAN", "program": "dft", "energy_above_hull_meV_per_atom": 78, "magnetic_order": "none"}, "notes_on_the_results": {"notes": ["The free electrons' plasma energy is 3.90 eV (4.5 nearly perpendicular to the bc plane, 4.3 along b and 2.5 at 7° from c). The plasmon is given for light polarised in the direction in which the crystal conducts best. That polarisation's ε₁ first rises through zero at 2.45 eV, but with an ε₂ of 6.4 that is too damped to count as a plasmon. The lowest zero that is sharp, or has little loss, is the plasmon at 19.05 eV.", "Up to 8 eV, the mean ε₂ of the transitions between bands has a local peak of 7.8 at 5.3 eV. For light polarised in the direction in which the crystal conducts best, the ε₂ of the transitions between bands is already over 1 at 0.3 eV, the lowest energy that is looked at, so no onset is given. A clear window, in which it stays under 1 just above the plasmon, is looked for only where the plasmon lies under 5 eV.", "At 633 nm, by axis, ε is −7.9 + 5.2i along b, −6.9 + 9.1i along a and 2.3 + 15i perpendicular to the ab plane. Depending on the polarisation, the reflectance runs from 46 to 71%, a contrast of 25 points.", "Between 0.5 and 5 eV, a small sphere of it in water absorbs with its most prominent peak at 2.42 eV, where its cross-section for each volume is 46 μm² per μm³ and ε is −3.5 + 3.3i for the polarisation that absorbs most. The sphere's plasmon needs ε₁ near −3.5 and a small ε₂.", "From 0.95 eV to 3.02 eV, ε₁ is negative for one polarisation and positive for another, and that is the widest of several such stretches. But to count as hyperbolic it has to be larger in size than ε₂ in both, and no such range is 0.05 eV wide. Within that stretch it comes nearest at 1.68 eV, where ε is −14 + 6.0i along b and 8.8 + 9.8i at 5° from c."]}, "run_times": {"this_property": ["r²SCAN single point with independent-particle optics (7 atoms, 480 k-points, 240-point k-mesh for the optics, 101 bands, k·p interpolation between the k-points): 74 s on 4 vCPUs (AMD EPYC)."]}}